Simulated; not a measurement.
{"formula": "Fr2LiBr3", "space_group": "Cmcm", "property": "band gap", "method": {"name": "HSE06, without phonons or spin–orbit coupling, but for the values that name the coupling", "program": "dft"}, "notes": ["The change that spin–orbit coupling makes to the gap is from HSE06 made self-consistent with it.", "Coordinates of k are in the reciprocal axes of the conventional cell.", "The remaining notes are on the crystal's structure and ground state.", "Nearly all the compounds of Fr from which the hull is built are copies of like elements' compounds, so a missing competing phase is likelier than usual."], "values": {"band_gap_eV": 5.25, "gap_type": "direct", "valence_top_at": "Γ", "conduction_bottom_at": "Γ", "least_direct_gap_eV": 5.25, "band_gap_with_spin_orbit_eV": 5.03, "least_direct_gap_with_spin_orbit_eV": 5.03}, "structure": {"cell": {"a": 4.444, "b": 24.578, "c": 8.12}, "sites": [["Fr", "4c", 0, 0.0034, 0.25], ["Fr", "4c", 0, 0.822, 0.25], ["Li", "4c", 0, 0.6481, 0.25], ["Br", "4c", 0, 0.202, 0.25], ["Br", "8f", 0, 0.4116, 0.0024]], "relaxed_in": "r²SCAN+rVV10", "starting_structure": "a guess, made by putting other elements into another crystal's structure, with its cell estimated from like compounds, by learned potentials and a fit to DFT's volumes"}, "ground_state": {"method": "r²SCAN+rVV10", "program": "dft", "energy_above_hull_meV_per_atom": 10, "band_gap_eV": 4.68, "band_gap_with_spin_orbit_eV": 4.49, "magnetic_order": "none"}, "notes_on_the_results": {"notes": ["The valence bands are as high at the zone-boundary point k = (0, 1, 0), to within 0.01 eV."], "on_the_method": {"known_error": "In our tests on ten ionic halides to which it gave 4 to 6 eV, HSE06 was 1.1 to 2.6 eV narrower than the measured band gap."}}, "run_times": {"this_property": ["HSE06 single point with band energies (12 atoms, 36 k-points, bands at 3 k-points): 17 s on 32 vCPUs (Intel Xeon).", "HSE06 single point with band energies (12 atoms, 10 k-points, bands at 1 k-point): 10 s on 16 vCPUs (Intel Xeon).", "HSE06+SOC single point with band energies (12 atoms, 10 k-points, bands at 1 k-point): 4.7 min on 32 vCPUs (Intel Xeon).", "Together these used 2.7 vCPU-hours."]}}